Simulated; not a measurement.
{"material": "amorphous Si₀.₆Pr₀.₄O₁.₈ on SiGe₃", "family": "amorphous insulators on silicon, germanium and other cubic channels", "design": {"channel": "SiGe3", "host": "Si", "guest": "Pr", "share": 0.4, "nitrogen": 0}, "what": "one periodic stack of amorphous Si₀.₆Pr₀.₄O₁.₈ and SiGe₃(001), with two interfaces", "formula": "Pr18Ge64O97Si51", "method": "A stack is periodic, with two abrupt interfaces on SiGe₃(001), and has no native oxide, interlayer, hydrogen or fixed charge. The insulator has just enough extra anions to take the electrons of the faces' cut bonds. The channel is an unstrained, ordered cell of eight atoms, and not a random alloy. The insulator was melted and quenched between the faces by the learned potential PET-MAD, with every mass set to 25 u, under restraints that keep the channel whole, its back bonds free of anions, the anions apart and the film unpolarised. Then r²SCAN relaxed it for up to about eight steps at one k-point, with the channel's inner planes held, and lined up the two sides by the potentials at their atoms. The insulator's edges are medians over 6 cells of the glass alone, which PET-MAD quenched and r²SCAN relaxed. They are from PBE0 with 1/ε∞ of exact exchange, in one snapshot of PET-MAD's zero-point and 300 K vibrations. The channel's edges are HSE06's at r²SCAN's lattice, with the valence edge raised as spin–orbit coupling raises r²SCAN's. The code is our DFT code, but for the channel's lattice and spin–orbit shift and the glass's ε∞, which are VASP's.", "check_against_measurements": {"summary": "This method failed its check, against internal photoemission from one group on 12 channels and photoemission from seven groups on silicon. Between channels, a change in the insulator's conduction edge over the channel's valence edge was 0.68 eV off (root mean square), where 0.5 was allowed and predicting no change gives 0.70. A change of insulator was 0.69 eV off for electrons, against 0.64, and 0.87 for holes, against 0.92. Without silica, both were about twice as far off as predicting no change. Against internal photoemission, the conduction edges of insulators other than silica lay 0.5 eV too low on silicon, on average, and 0.5 eV too high on germanium. Barriers for holes were 0.7 eV too high on average, and Al₂O₃'s and HfO₂'s on silicon 0.9 to 2.3 eV too high. Nine of the alloy channels weren't compared, SiGe among them. The channel's gap, which the barrier for electrons subtracts, is unchecked, as are the density, the permittivity and the bonds.", "properties": {}}, "known_limit": "Where our DFT code holds a lanthanide's 4f shell in the core, it uses pslibrary's PAW files with an added f projector. That projector was set by agreement with VASP, so a repeat in VASP isn't wholly independent.", "caveats": ["The potential feels no long-range field, and it sets where the ions near the interface end up, and so the interface's dipole. Melting eight pairs again in r²SCAN moved their mean barriers by up to 0.7 eV, and the standard errors leave that out.", "A stack has a gap if r²SCAN gives it over 0.3 eV at its one k-point. The others are averaged in, and the mean is unsound if they are the majority.", "The learned potential treated Pr as La. DFT has Pr with its 4f shell in the core, so the edges leave out any 4f levels.", "By our own rule, a cell is partly crystallised if its cations' strongest Bragg peak is over half a perfect crystal's. Glassy ones have 0.15 to 0.4 of it, and some lie between.", "The hybrid's gaps of these glasses can miss those of real films by about 2 eV either way. Silica's is 9.9 eV against a measured 8.9 (Afanas'ev and Stesmans, 2000)."], "this_stack": {"electron_barrier_ev": 3.698, "hole_barrier_ev": 2.674, "r2scan_gap_at_one_k_point_ev": 0.305}, "mean_of_all_stacks": {"electron_barrier_ev": 3.258, "hole_barrier_ev": 3.117, "percent_with_a_gap": 90.0}, "partly_crystallised": false, "strongest_bragg_peak_of_the_cations": 0.164, "mean_atom_of_the_channel_faces": {"bonds_to_insulator_anions": 2.0, "bonds_to_insulator_cations": 0.0, "bonds_along_the_face": 0.0, "share_with_under_four_bonds": 0.125}, "largest_force_left_ev_angstrom": 0.131, "quench_ps": 13.8, "structure_from_learned_potential": {"lattice_angstrom": [[11.229, 0.0, 0.0], [0.0, 11.229, 0.0], [0.0, 0.0, 32.602]], "sites_fractional": [["Ge", 0.0063, 0.0033, 0.4279], ["Ge", 0.2843, 0.2573, 0.4265], ["Ge", 0.9703, 0.434, 0.4347], ["Ge", 0.2677, 0.763, 0.432], ["Ge", 0.5446, 0.0317, 0.4206], ["Ge", 0.7604, 0.2634, 0.4304], ["Ge", 0.5186, 0.4988, 0.4285], ["Ge", 0.747, 0.7289, 0.4294], ["Ge", 0.3812, 0.1179, 0.3809], ["Ge", 0.3865, 0.6283, 0.3886], ["Ge", 0.8838, 0.1315, 0.3863], ["Ge", 0.894, 0.6094, 0.391], ["Si", 0.1329, 0.3759, 0.3894], ["Si", 0.1324, 0.8755, 0.387], ["Si", 0.6425, 0.3849, 0.3835], ["Si", 0.6489, 0.8767, 0.3856], ["Si", 0.2487, 0.9963, 0.3435], ["Si", 0.2529, 0.5035, 0.347], ["Si", 0.7582, 0.0062, 0.344], ["Si", 0.7603, 0.5085, 0.3437], ["Ge", 0.0098, 0.2571, 0.3447], ["Ge", 0.004, 0.7495, 0.3465], ["Ge", 0.5087, 0.2572, 0.3438], ["Ge", 0.5088, 0.7573, 0.3457], ["Ge", 0.1264, 0.1236, 0.3014], ["Ge", 0.3736, 0.3764, 0.3014], ["Ge", 0.1264, 0.6236, 0.3014], ["Ge", 0.3736, 0.8764, 0.3014], ["Ge", 0.6264, 0.1236, 0.3014], ["Ge", 0.8736, 0.3764, 0.3014], ["Ge", 0.6264, 0.6236, 0.3014], ["Ge", 0.8736, 0.8764, 0.3014], ["Ge", 0.0014, 0.9986, 0.2574], ["Ge", 0.2486, 0.2514, 0.2574], ["Ge", 0.0014, 0.4986, 0.2574], ["Ge", 0.2486, 0.7514, 0.2574], ["Ge", 0.5014, 0.9986, 0.2574], ["Ge", 0.7486, 0.2514, 0.2574], ["Ge", 0.5014, 0.4986, 0.2574], ["Ge", 0.7486, 0.7514, 0.2574], ["Ge", 0.3736, 0.1236, 0.2143], ["Ge", 0.3736, 0.6236, 0.2143], ["Ge", 0.8736, 0.1236, 0.2143], ["Ge", 0.8736, 0.6236, 0.2143], ["Si", 0.1264, 0.3764, 0.2143], ["Si", 0.1264, 0.8764, 0.2143], ["Si", 0.6264, 0.3764, 0.2143], ["Si", 0.6264, 0.8764, 0.2143], ["Si", 0.2486, 0.9986, 0.1722], ["Si", 0.2486, 0.4986, 0.1722], ["Si", 0.7486, 0.9986, 0.1722], ["Si", 0.7486, 0.4986, 0.1722], ["Ge", 0.0014, 0.2514, 0.1722], ["Ge", 0.0014, 0.7514, 0.1722], ["Ge", 0.5014, 0.2514, 0.1722], ["Ge", 0.5014, 0.7514, 0.1722], ["Ge", 0.1264, 0.1236, 0.1292], ["Ge", 0.3736, 0.3764, 0.1292], ["Ge", 0.1264, 0.6236, 0.1292], ["Ge", 0.3736, 0.8764, 0.1292], ["Ge", 0.6264, 0.1236, 0.1292], ["Ge", 0.8736, 0.3764, 0.1292], ["Ge", 0.6264, 0.6236, 0.1292], ["Ge", 0.8736, 0.8764, 0.1292], ["Ge", 0.0011, 0.9985, 0.085], ["Ge", 0.25, 0.2464, 0.0868], ["Ge", 0.0016, 0.4965, 0.0827], ["Ge", 0.252, 0.7486, 0.0822], ["Ge", 0.5023, 0.997, 0.0838], ["Ge", 0.7512, 0.2497, 0.0833], ["Ge", 0.5047, 0.501, 0.0845], ["Ge", 0.7495, 0.7513, 0.084], ["Ge", 0.3629, 0.1151, 0.0418], ["Ge", 0.3828, 0.6209, 0.0388], ["Ge", 0.8775, 0.1217, 0.0404], ["Ge", 0.8707, 0.6227, 0.0387], ["Si", 0.1355, 0.37, 0.0437], ["Si", 0.1265, 0.8813, 0.0407], ["Si", 0.6258, 0.3748, 0.0406], ["Si", 0.6276, 0.876, 0.0402], ["Si", 0.2176, 0.0231, 0.9964], ["Si", 0.2772, 0.466, 0.0018], ["Si", 0.774, 0.9805, 0.9982], ["Si", 0.738, 0.5617, 0.9839], ["Ge", 0.0199, 0.2386, 0.9994], ["Ge", 0.9853, 0.7682, 0.9994], ["Ge", 0.4769, 0.2639, 0.0058], ["Ge", 0.5055, 0.7514, 0.9942], ["O", 0.048, 0.1884, 0.5996], ["Si", 0.8818, 0.3197, 0.6777], ["Si", 0.8712, 0.8481, 0.6771], ["Si", 0.7156, 0.2706, 0.7484], ["O", 0.5672, 0.9831, 0.6981], ["O", 0.8484, 0.9873, 0.8078], ["O", 0.4608, 0.0535, 0.8818], ["O", 0.194, 0.9214, 0.7182], ["Pr", 0.5171, 0.4448, 0.8224], ["Pr", 0.4955, 0.2658, 0.4944], ["O", 0.0492, 0.4794, 0.4798], ["O", 0.7387, 0.2816, 0.4854], ["O", 0.4251, 0.3863, 0.6608], ["O", 0.518, 0.8083, 0.5195], ["O", 0.0176, 0.7293, 0.9473], ["Pr", 0.597, 0.4909, 0.6801], ["O", 0.7807, 0.8792, 0.7147], ["O", 0.8077, 0.2436, 0.6436], ["O", 0.2036, 0.6549, 0.8973], ["O", 0.4399, 0.5991, 0.5563], ["O", 0.1621, 0.268, 0.539], ["O", 0.7314, 0.034, 0.9536], ["O", 0.9324, 0.27, 0.5324], ["O", 0.8816, 0.6124, 0.8672], ["O", 0.9943, 0.1992, 0.8093], ["O", 0.1818, 0.6762, 0.7235], ["Si", 0.1857, 0.4767, 0.8135], ["O", 0.2243, 0.1548, 0.7979], ["O", 0.9665, 0.7794, 0.8119], ["Pr", 0.1508, 0.8521, 0.909], ["O", 0.2093, 0.6253, 0.8179], ["O", 0.0569, 0.0948, 0.7402], ["Pr", 0.7408, 0.2522, 0.9348], ["O", 0.4228, 0.7454, 0.7778], ["Si", 0.0939, 0.0078, 0.7015], ["O", 0.8464, 0.298, 0.7264], ["Pr", 0.2313, 0.8271, 0.7759], ["O", 0.6535, 0.5317, 0.8719], ["O", 0.0204, 0.2828, 0.6744], ["O", 0.8649, 0.8727, 0.9828], ["O", 0.5565, 0.5488, 0.7608], ["O", 0.5994, 0.1544, 0.6194], ["O", 0.104, 0.4409, 0.854], ["O", 0.6233, 0.1658, 0.4301], ["O", 0.2876, 0.8188, 0.8541], ["O", 0.3907, 0.1659, 0.7428], ["Si", 0.0617, 0.7801, 0.555], ["Si", 0.6388, 0.8871, 0.7236], ["O", 0.6178, 0.2946, 0.7131], ["O", 0.3754, 0.3712, 0.9839], ["O", 0.6381, 0.6608, 0.9758], ["Si", 0.29, 0.6709, 0.8576], ["O", 0.2318, 0.2853, 0.6396], ["O", 0.9505, 0.3038, 0.9566], ["O", 0.5884, 0.751, 0.7212], ["O", 0.7203, 0.1296, 0.7605], ["Pr", 0.4733, 0.1616, 0.6828], ["O", 0.7089, 0.3472, 0.7898], ["Pr", 0.6258, 0.999, 0.5686], ["O", 0.3975, 0.9933, 0.5389], ["O", 0.263, 0.5023, 0.5165], ["O", 0.1207, 0.1208, 0.9798], ["O", 0.565, 0.8385, 0.6083], ["Si", 0.9578, 0.9178, 0.8282], ["Si", 0.4372, 0.9099, 0.4998], ["O", 0.6245, 0.6362, 0.4416], ["Si", 0.7992, 0.3233, 0.5299], ["Si", 0.2947, 0.4151, 0.6431], ["Pr", 0.6294, 0.6188, 0.5208], ["Pr", 0.9975, 0.5731, 0.723], ["Pr", 0.5118, 0.8448, 0.8369], ["O", 0.0902, 0.0723, 0.4645], ["O", 0.5979, 0.8596, 0.9052], ["O", 0.3083, 0.1864, 0.4741], ["Pr", 0.362, 0.7717, 0.5875], ["O", 0.2905, 0.7208, 0.6481], ["O", 0.8045, 0.5531, 0.9385], ["O", 0.4293, 0.3581, 0.5488], ["O", 0.1882, 0.6493, 0.4567], ["O", 0.6916, 0.4252, 0.9954], ["O", 0.3164, 0.4218, 0.8115], ["Pr", 0.1888, 0.0762, 0.5244], ["O", 0.7437, 0.7667, 0.8368], ["O", 0.4074, 0.358, 0.4306], ["O", 0.9762, 0.8593, 0.5236], ["O", 0.5538, 0.2006, 0.9637], ["O", 0.7656, 0.966, 0.5223], ["O", 0.4258, 0.6308, 0.8558], ["Pr", 0.9184, 0.3781, 0.813], ["Si", 0.1087, 0.2115, 0.6441], ["Si", 0.0893, 0.1155, 0.7883], ["O", 0.8447, 0.3886, 0.8851], ["O", 0.7833, 0.7549, 0.4833], ["O", 0.0921, 0.4572, 0.7758], ["Si", 0.3641, 0.1229, 0.7883], ["O", 0.2774, 0.9594, 0.9565], ["O", 0.9232, 0.7154, 0.6814], ["Si", 0.357, 0.479, 0.5547], ["O", 0.8713, 0.4628, 0.6724], ["O", 0.2206, 0.5055, 0.6738], ["O", 0.6422, 0.0536, 0.835], ["O", 0.4071, 0.6181, 0.7069], ["Si", 0.7826, 0.5175, 0.8885], ["O", 0.888, 0.9228, 0.4515], ["O", 0.9766, 0.947, 0.6807], ["O", 0.958, 0.9104, 0.8779], ["O", 0.4583, 0.2013, 0.8186], ["O", 0.0803, 0.9784, 0.8106], ["O", 0.7827, 0.4629, 0.5386], ["O", 0.3846, 0.9826, 0.797], ["O", 0.0928, 0.6579, 0.5297], ["Si", 0.6882, 0.7633, 0.6173], ["O", 0.6403, 0.9168, 0.774], ["Si", 0.4918, 0.6673, 0.7448], ["O", 0.1509, 0.0882, 0.6647], ["Si", 0.8538, 0.6859, 0.8213], ["O", 0.7381, 0.7168, 0.5731], ["Pr", 0.7822, 0.8111, 0.9104], ["O", 0.8629, 0.5887, 0.7857], ["O", 0.6121, 0.2479, 0.8788], ["O", 0.0184, 0.422, 0.5868], ["Si", 0.7173, 0.0257, 0.7936], ["Si", 0.691, 0.265, 0.6129], ["O", 0.72, 0.2415, 0.5629], ["O", 0.5168, 0.0062, 0.4735], ["O", 0.7861, 0.8617, 0.6355], ["O", 0.2895, 0.4815, 0.5989], ["Pr", 0.5012, 0.9948, 0.946], ["Pr", 0.0562, 0.5071, 0.9185], ["O", 0.183, 0.8582, 0.5597], ["Si", 0.15, 0.5702, 0.4968], ["Si", 0.5406, 0.1447, 0.8553], ["Pr", 0.8843, 0.5672, 0.6043], ["O", 0.5408, 0.4637, 0.4805], ["O", 0.9967, 0.7337, 0.595], ["O", 0.6546, 0.3999, 0.6201], ["O", 0.6806, 0.6465, 0.645], ["Si", 0.2724, 0.6385, 0.6875], ["O", 0.3273, 0.8628, 0.4703], ["Si", 0.0438, 0.2988, 0.5642], ["Si", 0.8537, 0.879, 0.4985], ["O", 0.1944, 0.5128, 0.9659]]}, "structure_after_r2scan": {"lattice_angstrom": [[11.229, 0.0, 0.0], [0.0, 11.229, 0.0], [0.0, 0.0, 32.602]], "sites_fractional": [["Ge", 0.9978, 0.001, 0.4319], ["Ge", 0.2755, 0.261, 0.43], ["Ge", 0.9656, 0.442, 0.4459], ["Ge", 0.263, 0.7654, 0.4326], ["Ge", 0.5326, 0.0296, 0.4237], ["Ge", 0.7442, 0.2579, 0.4319], ["Ge", 0.5092, 0.4962, 0.4299], ["Ge", 0.7351, 0.7253, 0.4298], ["Ge", 0.3722, 0.1198, 0.3825], ["Ge", 0.3813, 0.6295, 0.3887], ["Ge", 0.8821, 0.1338, 0.3885], ["Ge", 0.8914, 0.6078, 0.3929], ["Si", 0.1251, 0.3863, 0.3926], ["Si", 0.1253, 0.8765, 0.3884], ["Si", 0.6354, 0.3852, 0.3838], ["Si", 0.6409, 0.8776, 0.3868], ["Si", 0.2452, 0.9947, 0.3442], ["Si", 0.2504, 0.5017, 0.3479], ["Si", 0.7566, 0.0063, 0.3457], ["Si", 0.7586, 0.5073, 0.3448], ["Ge", 0.0091, 0.2605, 0.3465], ["Ge", 0.0001, 0.7477, 0.3475], ["Ge", 0.5049, 0.2544, 0.345], ["Ge", 0.5063, 0.7559, 0.3458], ["Ge", 0.1264, 0.1236, 0.3014], ["Ge", 0.3736, 0.3764, 0.3014], ["Ge", 0.1264, 0.6236, 0.3014], ["Ge", 0.3736, 0.8764, 0.3014], ["Ge", 0.6264, 0.1236, 0.3014], ["Ge", 0.8736, 0.3764, 0.3014], ["Ge", 0.6264, 0.6236, 0.3014], ["Ge", 0.8736, 0.8764, 0.3014], ["Ge", 0.0014, 0.9986, 0.2574], ["Ge", 0.2486, 0.2514, 0.2574], ["Ge", 0.0014, 0.4986, 0.2574], ["Ge", 0.2486, 0.7514, 0.2574], ["Ge", 0.5014, 0.9986, 0.2574], ["Ge", 0.7486, 0.2514, 0.2574], ["Ge", 0.5014, 0.4986, 0.2574], ["Ge", 0.7486, 0.7514, 0.2574], ["Ge", 0.3736, 0.1236, 0.2143], ["Ge", 0.3736, 0.6236, 0.2143], ["Ge", 0.8736, 0.1236, 0.2143], ["Ge", 0.8736, 0.6236, 0.2143], ["Si", 0.1264, 0.3764, 0.2143], ["Si", 0.1264, 0.8764, 0.2143], ["Si", 0.6264, 0.3764, 0.2143], ["Si", 0.6264, 0.8764, 0.2143], ["Si", 0.2486, 0.9986, 0.1722], ["Si", 0.2486, 0.4986, 0.1722], ["Si", 0.7486, 0.9986, 0.1722], ["Si", 0.7486, 0.4986, 0.1722], ["Ge", 0.0014, 0.2514, 0.1722], ["Ge", 0.0014, 0.7514, 0.1722], ["Ge", 0.5014, 0.2514, 0.1722], ["Ge", 0.5014, 0.7514, 0.1722], ["Ge", 0.1264, 0.1236, 0.1292], ["Ge", 0.3736, 0.3764, 0.1292], ["Ge", 0.1264, 0.6236, 0.1292], ["Ge", 0.3736, 0.8764, 0.1292], ["Ge", 0.6264, 0.1236, 0.1292], ["Ge", 0.8736, 0.3764, 0.1292], ["Ge", 0.6264, 0.6236, 0.1292], ["Ge", 0.8736, 0.8764, 0.1292], ["Ge", 0.997, 0.0003, 0.0853], ["Ge", 0.2458, 0.2481, 0.087], ["Ge", 0.9987, 0.4978, 0.0835], ["Ge", 0.249, 0.7498, 0.0821], ["Ge", 0.4986, 0.999, 0.0843], ["Ge", 0.7477, 0.2517, 0.0838], ["Ge", 0.4988, 0.5054, 0.0845], ["Ge", 0.7469, 0.7529, 0.0847], ["Ge", 0.3541, 0.1116, 0.0422], ["Ge", 0.3737, 0.6209, 0.0373], ["Ge", 0.8674, 0.1188, 0.0405], ["Ge", 0.8628, 0.6195, 0.0394], ["Si", 0.126, 0.3689, 0.044], ["Si", 0.1167, 0.8778, 0.0406], ["Si", 0.6155, 0.3735, 0.0422], ["Si", 0.6192, 0.8727, 0.0417], ["Si", 0.205, 0.0202, 0.9969], ["Si", 0.2641, 0.463, 0.001], ["Si", 0.7605, 0.9762, 0.9986], ["Si", 0.728, 0.5601, 0.985], ["Ge", 0.0065, 0.2384, 0.0004], ["Ge", 0.9715, 0.7667, 0.9996], ["Ge", 0.4678, 0.2617, 0.0075], ["Ge", 0.4976, 0.7555, 0.9941], ["O", 0.0195, 0.1886, 0.6008], ["Si", 0.86, 0.3215, 0.68], ["Si", 0.8347, 0.8525, 0.6753], ["Si", 0.6881, 0.2684, 0.7495], ["O", 0.5291, 0.9803, 0.6979], ["O", 0.8143, 0.9804, 0.8093], ["O", 0.4269, 0.0487, 0.8805], ["O", 0.1399, 0.9112, 0.719], ["Pr", 0.4875, 0.4448, 0.8231], ["Pr", 0.4885, 0.2656, 0.4966], ["O", 0.0323, 0.515, 0.489], ["O", 0.723, 0.2856, 0.4862], ["O", 0.3975, 0.38, 0.6609], ["O", 0.5101, 0.8134, 0.5207], ["O", 0.0041, 0.7244, 0.9483], ["Pr", 0.5619, 0.487, 0.682], ["O", 0.744, 0.8775, 0.7132], ["O", 0.7861, 0.2464, 0.6457], ["O", 0.1785, 0.6534, 0.8968], ["O", 0.4235, 0.5971, 0.5581], ["O", 0.1435, 0.276, 0.5434], ["O", 0.714, 0.0298, 0.9547], ["O", 0.9151, 0.2786, 0.5326], ["O", 0.8506, 0.6091, 0.8673], ["O", 0.9615, 0.1912, 0.8125], ["O", 0.1549, 0.6714, 0.7231], ["Si", 0.1555, 0.4787, 0.8125], ["O", 0.19, 0.1509, 0.7977], ["O", 0.9323, 0.7734, 0.8113], ["Pr", 0.1273, 0.8526, 0.9081], ["O", 0.1803, 0.6277, 0.8172], ["O", 0.0171, 0.094, 0.741], ["Pr", 0.724, 0.2418, 0.9319], ["O", 0.3916, 0.7433, 0.7781], ["Si", 0.0516, 0.0076, 0.7017], ["O", 0.8192, 0.3006, 0.7285], ["Pr", 0.2025, 0.8257, 0.7756], ["O", 0.6254, 0.5173, 0.8776], ["O", 0.9971, 0.2804, 0.6772], ["O", 0.8518, 0.8696, 0.9829], ["O", 0.5266, 0.5472, 0.7622], ["O", 0.584, 0.1508, 0.6203], ["O", 0.0725, 0.443, 0.8528], ["O", 0.6137, 0.1625, 0.4318], ["O", 0.2618, 0.8179, 0.854], ["O", 0.3574, 0.1672, 0.7423], ["Si", 0.0525, 0.7834, 0.5553], ["Si", 0.6025, 0.8839, 0.7226], ["O", 0.59, 0.2934, 0.7144], ["O", 0.3684, 0.371, 0.9863], ["O", 0.6353, 0.6667, 0.9762], ["Si", 0.264, 0.6697, 0.8567], ["O", 0.2059, 0.2791, 0.6404], ["O", 0.932, 0.3, 0.9581], ["O", 0.5535, 0.7479, 0.7207], ["O", 0.6936, 0.1264, 0.7603], ["Pr", 0.4477, 0.1644, 0.6828], ["O", 0.6792, 0.3424, 0.7917], ["Pr", 0.6324, 0.9845, 0.5768], ["O", 0.3741, 0.9878, 0.5413], ["O", 0.2598, 0.49, 0.5147], ["O", 0.1101, 0.1214, 0.9822], ["O", 0.5295, 0.8278, 0.6098], ["Si", 0.9264, 0.9114, 0.8281], ["Si", 0.4269, 0.9143, 0.5022], ["O", 0.6117, 0.6336, 0.4414], ["Si", 0.7809, 0.3283, 0.5313], ["Si", 0.2679, 0.4097, 0.6424], ["Pr", 0.6092, 0.6226, 0.5211], ["Pr", 0.9655, 0.5831, 0.7233], ["Pr", 0.4808, 0.8483, 0.836], ["O", 0.0761, 0.0646, 0.4706], ["O", 0.5733, 0.8608, 0.9044], ["O", 0.2986, 0.1904, 0.4774], ["Pr", 0.3301, 0.772, 0.5857], ["O", 0.2665, 0.717, 0.6475], ["O", 0.793, 0.5467, 0.9394], ["O", 0.4226, 0.3539, 0.552], ["O", 0.1895, 0.6499, 0.4582], ["O", 0.6752, 0.4272, 0.9973], ["O", 0.2858, 0.4231, 0.8121], ["Pr", 0.178, 0.0832, 0.5298], ["O", 0.7091, 0.7582, 0.8373], ["O", 0.4023, 0.3565, 0.431], ["O", 0.9734, 0.8284, 0.5156], ["O", 0.5436, 0.1987, 0.9655], ["O", 0.7713, 0.9566, 0.5275], ["O", 0.4001, 0.6295, 0.8554], ["Pr", 0.8923, 0.3754, 0.8113], ["Si", 0.0809, 0.2087, 0.6454], ["Si", 0.0546, 0.1109, 0.7887], ["O", 0.8251, 0.3828, 0.8846], ["O", 0.7648, 0.753, 0.4836], ["O", 0.0602, 0.4591, 0.7752], ["Si", 0.3304, 0.1225, 0.7874], ["O", 0.2604, 0.9573, 0.956], ["O", 0.8923, 0.7223, 0.678], ["Si", 0.3462, 0.4734, 0.5557], ["O", 0.8532, 0.4652, 0.6753], ["O", 0.1941, 0.5013, 0.6723], ["O", 0.6065, 0.0482, 0.8333], ["O", 0.3774, 0.6097, 0.7076], ["Si", 0.7591, 0.5092, 0.8896], ["O", 0.8716, 0.9234, 0.4517], ["O", 0.9317, 0.9591, 0.6786], ["O", 0.93, 0.9019, 0.878], ["O", 0.424, 0.2009, 0.8189], ["O", 0.0487, 0.9714, 0.8102], ["O", 0.7603, 0.4671, 0.5404], ["O", 0.3512, 0.982, 0.7961], ["O", 0.1485, 0.6801, 0.5372], ["Si", 0.651, 0.7531, 0.6195], ["O", 0.6076, 0.9126, 0.7732], ["Si", 0.4597, 0.6639, 0.7452], ["O", 0.1196, 0.0848, 0.6663], ["Si", 0.8202, 0.6802, 0.8208], ["O", 0.7075, 0.7086, 0.5763], ["Pr", 0.7548, 0.7981, 0.9096], ["O", 0.8291, 0.5834, 0.7852], ["O", 0.5841, 0.2358, 0.8796], ["O", 0.9912, 0.422, 0.5911], ["Si", 0.6858, 0.0208, 0.7926], ["Si", 0.6711, 0.2658, 0.6141], ["O", 0.7033, 0.2447, 0.5641], ["O", 0.5049, 0.0155, 0.4772], ["O", 0.7457, 0.8647, 0.6337], ["O", 0.2681, 0.473, 0.5978], ["Pr", 0.4806, 0.998, 0.944], ["Pr", 0.0338, 0.5082, 0.9176], ["O", 0.1478, 0.8872, 0.5666], ["Si", 0.1567, 0.5811, 0.5009], ["Si", 0.5078, 0.14, 0.8541], ["Pr", 0.8537, 0.5663, 0.6068], ["O", 0.5291, 0.4629, 0.482], ["O", 0.9734, 0.7212, 0.5889], ["O", 0.6315, 0.3991, 0.6224], ["O", 0.6555, 0.6432, 0.6496], ["Si", 0.2446, 0.6337, 0.6865], ["O", 0.3238, 0.8643, 0.4703], ["Si", 0.0218, 0.3031, 0.5668], ["Si", 0.8453, 0.8708, 0.4984], ["O", 0.1781, 0.4993, 0.9647]]}, "definitions": "The barrier for holes is the channel's valence edge less the insulator's, and that for electrons is the insulator's conduction edge less the channel's. By our own rule, the glass's valence edge passes over one filled level for every 20 anions, which in oxides usually puts it 0.2 to 0.7 eV under the highest, and with nitrogen can put it further. Its conduction edge passes over up to as many empty levels that are spread over fewer than ten atoms.", "run_times": ["r²SCAN and HSE06 on the channel's crystal in our DFT code (8 atoms): 227 s on 16 vCPUs (AMD EPYC).", "melt, quench and vibrations of the glass with PET-MAD, 6 runs (112 atoms): 1,250 to 3,687 s each on 4 vCPUs (AMD EPYC, Intel Xeon).", "r²SCAN relaxation of the glass in our DFT code, 6 runs (112 atoms): 266 to 708 s each on 16 vCPUs (Intel Xeon).", "levels of the glass in our DFT code, once with HSE06 and twice with dielectric-dependent PBE0, 6 runs (112 atoms): 241 to 460 s each on 16 vCPUs (AMD EPYC, Intel Xeon).", "melt and quench of the insulator on the channel with PET-MAD, 10 runs (230 atoms): 433 to 1,594 s each on 16 vCPUs (AMD EPYC, Intel Xeon).", "r²SCAN relaxation of the stack in our DFT code, 10 runs (230 atoms): 248 to 857 s each on 16 vCPUs (AMD EPYC, Intel Xeon)."]}